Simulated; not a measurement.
{"series": "Ions by the loss of Me from MMe2(SMe), in the gas", "what_changes": "the central atom, M", "about": "These values are gathered from the members' own records, and the series may have further members that aren't given here. A pair of members is compared in the methods that have both. The methods disagree on it if two put it in opposite orders, each by more than any stated margin, and it's otherwise too close to tell if one is within that margin. Signs are counted likewise. A percentage is null where the mean size is within the margin. Agreement between methods doesn't show that they're right.", "quantities": [{"quantity": "the threshold at 0 K of dissociative attachment, with the electron on what is lost, in eV", "methods_and_checks": ["A threshold is the least energy that an electron has to bring for the parts at rest, with no barrier or resonance calculated, and a negative one means that the step gives out energy. Single points in PySCF, in a triple-zeta basis with diffuse functions (quadruple zeta for CCSD(T)), on ωB97X-D3(BJ) structures, with a shared spin–orbit shift and, unless the value is vertical, zero-point energy. A member may never have been made. Each ion has the lowest form that any start reached. Other isomers weren't searched for, and may lie lower. Thresholds of attachment aren't checked against measurements."], "members": [{"member": "e⁻ + BMe2(SMe) → BMe(SMe) + CH3⁻", "ωB97M-V": 4.34, "PBE0-D3(BJ)": 4.27, "r²SCAN-D4": 4.09, "B2GP-PLYP-D3(BJ)": 4.27, "CCSD(T)": 4.25}, {"member": "e⁻ + AlMe2(SMe) → AlMe(SMe) + CH3⁻", "ωB97M-V": 3.55, "PBE0-D3(BJ)": 3.41, "r²SCAN-D4": 3.34, "B2GP-PLYP-D3(BJ)": 3.45, "CCSD(T)": 3.45}, {"member": "e⁻ + GaMe2(SMe) → GaMe(SMe) + CH3⁻", "ωB97M-V": 3.14, "PBE0-D3(BJ)": 3.15, "r²SCAN-D4": 3.05, "B2GP-PLYP-D3(BJ)": 3.17, "CCSD(T)": 3.17}, {"member": "e⁻ + InMe2(SMe) → InMe(SMe) + CH3⁻", "ωB97M-V": 2.65, "PBE0-D3(BJ)": 2.63, "r²SCAN-D4": 2.5, "B2GP-PLYP-D3(BJ)": 2.63, "CCSD(T)": 2.63}, {"member": "e⁻ + SiMe2(SMe) → SiMe(SMe) + CH3⁻", "ωB97M-V": 1.99, "PBE0-D3(BJ)": 2.34, "r²SCAN-D4": 2.33, "B2GP-PLYP-D3(BJ)": 2.18, "CCSD(T)": 2.06}, {"member": "e⁻ + PMe2(SMe) → PMe(SMe) + CH3⁻", "ωB97M-V": 2.88, "PBE0-D3(BJ)": 2.87, "r²SCAN-D4": 2.72, "B2GP-PLYP-D3(BJ)": 2.84, "CCSD(T)": 2.83}, {"member": "e⁻ + AsMe2(SMe) → AsMe(SMe) + CH3⁻", "ωB97M-V": 2.52, "PBE0-D3(BJ)": 2.58, "r²SCAN-D4": 2.44, "B2GP-PLYP-D3(BJ)": 2.55, "CCSD(T)": 2.52}, {"member": "e⁻ + SbMe2(SMe) → SbMe(SMe) + CH3⁻", "ωB97M-V": 2.35, "PBE0-D3(BJ)": 2.42, "r²SCAN-D4": 2.29, "B2GP-PLYP-D3(BJ)": 2.38, "CCSD(T)": 2.35}], "agreement": {"margin": 0.05, "all methods": {"on_each_member's_sign": {"agree": 8, "disagree": 0}, "on_each_pair's_order": {"agree": 26, "disagree": 0, "too_close_to_tell": 2}}, "PBE0-D3(BJ) against ωB97M-V": {"on_each_member's_sign": {"agree": 8, "disagree": 0}, "on_each_pair's_order": {"agree": 27, "disagree": 0, "too_close_to_tell": 1}, "mean_difference": 0.0312, "mean_absolute_difference_as_percent_of_the_mean_size": 3.1, "mean_absolute_difference_in_changes_between_members_as_percent_of_their_mean_size": 17.9}, "r²SCAN-D4 against ωB97M-V": {"on_each_member's_sign": {"agree": 8, "disagree": 0}, "on_each_pair's_order": {"agree": 27, "disagree": 0, "too_close_to_tell": 1}, "mean_difference": -0.0825, "mean_absolute_difference_as_percent_of_the_mean_size": 5.7, "mean_absolute_difference_in_changes_between_members_as_percent_of_their_mean_size": 21.1}, "B2GP-PLYP-D3(BJ) against ωB97M-V": {"on_each_member's_sign": {"agree": 8, "disagree": 0}, "on_each_pair's_order": {"agree": 28, "disagree": 0}, "mean_difference": 0.00625, "mean_absolute_difference_as_percent_of_the_mean_size": 2.2, "mean_absolute_difference_in_changes_between_members_as_percent_of_their_mean_size": 11.4}, "CCSD(T) against ωB97M-V": {"on_each_member's_sign": {"agree": 8, "disagree": 0}, "on_each_pair's_order": {"agree": 28, "disagree": 0}, "mean_difference": -0.02, "mean_absolute_difference_as_percent_of_the_mean_size": 1.5, "mean_absolute_difference_in_changes_between_members_as_percent_of_their_mean_size": 8.0}}}, {"quantity": "the threshold at 0 K of dissociative ionisation, in eV", "methods_and_checks": ["A threshold is the least energy that an electron has to bring for the parts at rest, with no barrier or resonance calculated, and a negative one means that the step gives out energy. Single points in PySCF, in a triple-zeta basis with diffuse functions (quadruple zeta for CCSD(T)), on ωB97X-D3(BJ) structures, with a shared spin–orbit shift and, unless the value is vertical, zero-point energy. A member may never have been made. Each ion has the lowest form that any start reached. Other isomers weren't searched for, and may lie lower. The check that follows covers only the members that are marked as within it. On 16 measured thresholds of dissociative ionisation (of halomethanes, three hydrides and three carbonyls), ωB97M-V is off by a mean of 0.25 eV (2.1%), which passes the limit of 3% that was set beforehand, as do its trends."], "members": [{"member": "e⁻ + BMe2(SMe) → BMe(SMe)⁺ + CH3 + 2 e⁻", "ωB97M-V": 10.62, "PBE0-D3(BJ)": 10.64, "r²SCAN-D4": 10.45, "B2GP-PLYP-D3(BJ)": 10.55, "CCSD(T)": 10.69}, {"member": "e⁻ + AlMe2(SMe) → AlMe(SMe)⁺ + CH3 + 2 e⁻", "ωB97M-V": 9.96, "PBE0-D3(BJ)": 9.9, "r²SCAN-D4": 9.82, "B2GP-PLYP-D3(BJ)": 9.86, "CCSD(T)": 10.02}, {"member": "e⁻ + GaMe2(SMe) → GaMe(SMe)⁺ + CH3 + 2 e⁻", "ωB97M-V": 9.56, "PBE0-D3(BJ)": 9.47, "r²SCAN-D4": 9.4, "B2GP-PLYP-D3(BJ)": 9.47, "CCSD(T)": 9.64}, {"member": "e⁻ + InMe2(SMe) → InMe(SMe)⁺ + CH3 + 2 e⁻", "ωB97M-V": 9.02, "PBE0-D3(BJ)": 8.88, "r²SCAN-D4": 8.78, "B2GP-PLYP-D3(BJ)": 8.87, "CCSD(T)": 9.04}, {"member": "e⁻ + SiMe2(SMe) → SiMe(SMe)⁺ + CH3 + 2 e⁻", "ωB97M-V": 10.03, "PBE0-D3(BJ)": 10.06, "r²SCAN-D4": 9.9, "B2GP-PLYP-D3(BJ)": 9.98, "CCSD(T)": 10.12}, {"member": "e⁻ + PMe2(SMe) → PMe(SMe)⁺ + CH3 + 2 e⁻", "ωB97M-V": 9.95, "PBE0-D3(BJ)": 9.96, "r²SCAN-D4": 9.76, "B2GP-PLYP-D3(BJ)": 9.88, "CCSD(T)": 9.99}, {"member": "e⁻ + AsMe2(SMe) → AsMe(SMe)⁺ + CH3 + 2 e⁻", "ωB97M-V": 9.68, "PBE0-D3(BJ)": 9.65, "r²SCAN-D4": 9.47, "B2GP-PLYP-D3(BJ)": 9.58, "CCSD(T)": 9.69}, {"member": "e⁻ + SbMe2(SMe) → SbMe(SMe)⁺ + CH3 + 2 e⁻", "ωB97M-V": 9.44, "PBE0-D3(BJ)": 9.35, "r²SCAN-D4": 9.19, "B2GP-PLYP-D3(BJ)": 9.29, "CCSD(T)": 9.4}], "agreement": {"margin": 0.05, "all methods": {"on_each_member's_sign": {"agree": 8, "disagree": 0}, "on_each_pair's_order": {"agree": 26, "disagree": 1, "too_close_to_tell": 1}}, "PBE0-D3(BJ) against ωB97M-V": {"on_each_member's_sign": {"agree": 8, "disagree": 0}, "on_each_pair's_order": {"agree": 27, "disagree": 0, "too_close_to_tell": 1}, "mean_difference": -0.0437, "mean_absolute_difference_as_percent_of_the_mean_size": 0.6, "mean_absolute_difference_in_changes_between_members_as_percent_of_their_mean_size": 13.3}, "r²SCAN-D4 against ωB97M-V": {"on_each_member's_sign": {"agree": 8, "disagree": 0}, "on_each_pair's_order": {"agree": 27, "disagree": 0, "too_close_to_tell": 1}, "mean_difference": -0.186, "mean_absolute_difference_as_percent_of_the_mean_size": 1.9, "mean_absolute_difference_in_changes_between_members_as_percent_of_their_mean_size": 9.7}, "B2GP-PLYP-D3(BJ) against ωB97M-V": {"on_each_member's_sign": {"agree": 8, "disagree": 0}, "on_each_pair's_order": {"agree": 27, "disagree": 0, "too_close_to_tell": 1}, "mean_difference": -0.0975, "mean_absolute_difference_as_percent_of_the_mean_size": 1.0, "mean_absolute_difference_in_changes_between_members_as_percent_of_their_mean_size": 7.7}, "CCSD(T) against ωB97M-V": {"on_each_member's_sign": {"agree": 8, "disagree": 0}, "on_each_pair's_order": {"agree": 26, "disagree": 0, "too_close_to_tell": 2}, "mean_difference": 0.0413, "mean_absolute_difference_as_percent_of_the_mean_size": 0.5, "mean_absolute_difference_in_changes_between_members_as_percent_of_their_mean_size": 9.2}}}, {"quantity": "the threshold at 0 K of dissociative attachment, with the electron on what remains, in eV", "methods_and_checks": ["A threshold is the least energy that an electron has to bring for the parts at rest, with no barrier or resonance calculated, and a negative one means that the step gives out energy. Single points in PySCF, in a triple-zeta basis with diffuse functions (quadruple zeta for CCSD(T)), on ωB97X-D3(BJ) structures, with a shared spin–orbit shift and, unless the value is vertical, zero-point energy. A member may never have been made. Each ion has the lowest form that any start reached. Other isomers weren't searched for, and may lie lower. Thresholds of attachment aren't checked against measurements."], "members": [{"member": "e⁻ + BMe2(SMe) → BMe(SMe)⁻ + CH3", "ωB97M-V": 3.88, "PBE0-D3(BJ)": 3.87, "r²SCAN-D4": 3.69, "B2GP-PLYP-D3(BJ)": 3.84, "CCSD(T)": 3.75}, {"member": "e⁻ + AlMe2(SMe) → AlMe(SMe)⁻ + CH3", "ωB97M-V": 2.13, "PBE0-D3(BJ)": 2.05, "r²SCAN-D4": 1.99, "B2GP-PLYP-D3(BJ)": 2.08, "CCSD(T)": 2.03}, {"member": "e⁻ + GaMe2(SMe) → GaMe(SMe)⁻ + CH3", "ωB97M-V": 1.55, "PBE0-D3(BJ)": 1.56, "r²SCAN-D4": 1.42, "B2GP-PLYP-D3(BJ)": 1.55, "CCSD(T)": 1.54}, {"member": "e⁻ + InMe2(SMe) → InMe(SMe)⁻ + CH3", "ωB97M-V": 0.85, "PBE0-D3(BJ)": 0.8, "r²SCAN-D4": 0.62, "B2GP-PLYP-D3(BJ)": 0.74, "CCSD(T)": 0.76}, {"member": "e⁻ + SiMe2(SMe) → SiMe(SMe)⁻ + CH3", "ωB97M-V": 1.68, "PBE0-D3(BJ)": 1.72, "r²SCAN-D4": 1.59, "B2GP-PLYP-D3(BJ)": 1.7, "CCSD(T)": 1.63}, {"member": "e⁻ + PMe2(SMe) → PMe(SMe)⁻ + CH3", "ωB97M-V": 1.84, "PBE0-D3(BJ)": 1.82, "r²SCAN-D4": 1.62, "B2GP-PLYP-D3(BJ)": 1.78, "CCSD(T)": 1.75}, {"member": "e⁻ + AsMe2(SMe) → AsMe(SMe)⁻ + CH3", "ωB97M-V": 1.44, "PBE0-D3(BJ)": 1.45, "r²SCAN-D4": 1.27, "B2GP-PLYP-D3(BJ)": 1.4, "CCSD(T)": 1.37}, {"member": "e⁻ + SbMe2(SMe) → SbMe(SMe)⁻ + CH3", "ωB97M-V": 1.11, "PBE0-D3(BJ)": 1.12, "r²SCAN-D4": 0.96, "B2GP-PLYP-D3(BJ)": 1.08, "CCSD(T)": 1.05}], "agreement": {"margin": 0.05, "all methods": {"on_each_member's_sign": {"agree": 8, "disagree": 0}, "on_each_pair's_order": {"agree": 27, "disagree": 0, "too_close_to_tell": 1}}, "PBE0-D3(BJ) against ωB97M-V": {"on_each_member's_sign": {"agree": 8, "disagree": 0}, "on_each_pair's_order": {"agree": 28, "disagree": 0}, "mean_difference": -0.0112, "mean_absolute_difference_as_percent_of_the_mean_size": 1.6, "mean_absolute_difference_in_changes_between_members_as_percent_of_their_mean_size": 4.5}, "r²SCAN-D4 against ωB97M-V": {"on_each_member's_sign": {"agree": 8, "disagree": 0}, "on_each_pair's_order": {"agree": 27, "disagree": 0, "too_close_to_tell": 1}, "mean_difference": -0.165, "mean_absolute_difference_as_percent_of_the_mean_size": 9.1, "mean_absolute_difference_in_changes_between_members_as_percent_of_their_mean_size": 5.8}, "B2GP-PLYP-D3(BJ) against ωB97M-V": {"on_each_member's_sign": {"agree": 8, "disagree": 0}, "on_each_pair's_order": {"agree": 28, "disagree": 0}, "mean_difference": -0.0387, "mean_absolute_difference_as_percent_of_the_mean_size": 2.4, "mean_absolute_difference_in_changes_between_members_as_percent_of_their_mean_size": 4.6}, "CCSD(T) against ωB97M-V": {"on_each_member's_sign": {"agree": 8, "disagree": 0}, "on_each_pair's_order": {"agree": 28, "disagree": 0}, "mean_difference": -0.075, "mean_absolute_difference_as_percent_of_the_mean_size": 4.1, "mean_absolute_difference_in_changes_between_members_as_percent_of_their_mean_size": 4.3}}}]}